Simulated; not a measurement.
{"series": "Cl on S in 2H-WS₂", "what_changes": "the dopant's concentration, and with it the shape of its ordered array", "about": "These values are gathered from the members' own records, and the series may have further members that aren't given here. A pair of members is compared in the methods that have both. The methods disagree on it if two put it in opposite orders, each by more than any stated margin, and it's otherwise too close to tell if one is within that margin. Signs are counted likewise. A percentage is null where the mean size is within the margin. Agreement between methods doesn't show that they're right.", "quantities": [{"quantity": "free electrons for each dopant, with holes negative", "methods_and_checks": ["Plane-wave PAW calculations in VASP 6.6.1 (our patched build) of ordered supercells with the undoped lattice, on r²SCAN's structures (with rVV10 in a layered host), with no spin–orbit coupling. Our own script unfolds their bands onto the host's."], "members": [{"member": "1% of the S sites (3.7×10²⁰ cm⁻³)", "note": "It lowers its site's symmetry to the point group m. Another site or form lies close, and the other methods might prefer it. In r²SCAN, TASK and LAK it has a moment. In r²SCAN, TASK and LAK other states lie between the host's edges, so the cell's own gap is narrower.", "TASK": 0.0, "LAK": 0.0}, {"member": "1.56% of the S sites (5.7×10²⁰ cm⁻³)", "note": "It lowers its site's symmetry to the point group m. Another site or form lies close, and the other methods might prefer it. In r²SCAN, TASK and LAK it has a moment. In r²SCAN, TASK and LAK other states lie between the host's edges, so the cell's own gap is narrower.", "TASK": 0.0, "LAK": 0.0}, {"member": "2.08% of the S sites (7.7×10²⁰ cm⁻³)", "note": "Another site or form lies close, and the other methods might prefer it. In TASK and LAK it has a moment. In TASK and LAK its carriers are neither clearly free nor clearly bound. In TASK a band edge isn't well defined."}, {"member": "6.25% of the S sites (2.3×10²¹ cm⁻³)", "note": "Another site or form lies close, and the other methods might prefer it. In TASK its carriers are neither clearly free nor clearly bound. In LAK its free carriers couldn't be counted reliably. In TASK and LAK a band edge isn't well defined.", "HSE06": 1.0}]}, {"quantity": "the gap between the cell's own filled and empty bands, at the undoped lattice, in eV", "methods_and_checks": ["Plane-wave PAW calculations in VASP 6.6.1 (our patched build) of ordered supercells with the undoped lattice, on r²SCAN's structures (with rVV10 in a layered host), with no spin–orbit coupling. Our own script unfolds their bands onto the host's. It's over the k-points that were run, and counts the dopant's own bands. It's negative where they overlap, and isn't given where the carriers are clearly free or a band is partly filled."], "members": [{"member": "1% of the S sites (3.7×10²⁰ cm⁻³)", "note": "It lowers its site's symmetry to the point group m. Another site or form lies close, and the other methods might prefer it. In r²SCAN, TASK and LAK it has a moment. In r²SCAN, TASK and LAK other states lie between the host's edges, so the cell's own gap is narrower.", "r²SCAN": 0.344, "TASK": 0.512, "LAK": 0.535}, {"member": "1.56% of the S sites (5.7×10²⁰ cm⁻³)", "note": "It lowers its site's symmetry to the point group m. Another site or form lies close, and the other methods might prefer it. In r²SCAN, TASK and LAK it has a moment. In r²SCAN, TASK and LAK other states lie between the host's edges, so the cell's own gap is narrower.", "r²SCAN": 0.302, "TASK": 0.466, "LAK": 0.496}, {"member": "2.08% of the S sites (7.7×10²⁰ cm⁻³)", "note": "Another site or form lies close, and the other methods might prefer it. In TASK and LAK it has a moment. In TASK and LAK its carriers are neither clearly free nor clearly bound. In TASK a band edge isn't well defined."}, {"member": "6.25% of the S sites (2.3×10²¹ cm⁻³)", "note": "Another site or form lies close, and the other methods might prefer it. In TASK its carriers are neither clearly free nor clearly bound. In LAK its free carriers couldn't be counted reliably. In TASK and LAK a band edge isn't well defined."}], "agreement": {"margin": 0.01, "all methods": {"on_each_member's_sign": {"agree": 2, "disagree": 0}, "on_each_pair's_order": {"agree": 1, "disagree": 0}}, "TASK against r²SCAN": {"on_each_member's_sign": {"agree": 2, "disagree": 0}, "on_each_pair's_order": {"agree": 1, "disagree": 0}, "mean_difference": 0.166, "mean_absolute_difference_as_percent_of_the_mean_size": 51.4, "mean_absolute_difference_in_changes_between_members_as_percent_of_their_mean_size": 9.5}, "LAK against r²SCAN": {"on_each_member's_sign": {"agree": 2, "disagree": 0}, "on_each_pair's_order": {"agree": 1, "disagree": 0}, "mean_difference": 0.193, "mean_absolute_difference_as_percent_of_the_mean_size": 59.6, "mean_absolute_difference_in_changes_between_members_as_percent_of_their_mean_size": 7.1}}}, {"quantity": "the change in the gap between the host's band edges, at the undoped lattice, in eV", "methods_and_checks": ["Plane-wave PAW calculations in VASP 6.6.1 (our patched build) of ordered supercells with the undoped lattice, on r²SCAN's structures (with rVV10 in a layered host), with no spin–orbit coupling. Our own script unfolds their bands onto the host's. None of these functionals has the carriers' dynamical screening, which narrows a real doped crystal's gap, and only the hybrid has part of their exchange. The gap's narrowing by carriers missed our check: for Si in β-Ga₂O₃ and Zn in GaAs, HSE06 gave only about 12% of that inferred from measurements, and the meta-GGAs about 5%. For 11 isovalent dopants in tetrahedral hosts and In₂O₃, HSE06's change of gap, with the lattice free, always had the measured sign, and a median error of 0.02 eV, or 18% (15 to 34% in the meta-GGAs). It missed our check on the differences between one host's dopants. The array's shape matters. For 147 dopants in two shapes of cell, scaled to one concentration, r²SCAN's change of gap differed by a median of 0.012 eV (28% of it), and for one in ten by over 0.04 eV, or more than its own size. The edges are the host's own, at Γ and at 0.53 of the way from Γ to K, and each is the mean of any states that the dopant splits, at one k-point of the cell. Its own states, a split-off one or another valley may lie further into the gap."], "members": [{"member": "1% of the S sites (3.7×10²⁰ cm⁻³)", "note": "It lowers its site's symmetry to the point group m. Another site or form lies close, and the other methods might prefer it. In r²SCAN, TASK and LAK it has a moment. In r²SCAN, TASK and LAK other states lie between the host's edges, so the cell's own gap is narrower.", "r²SCAN": -0.023, "TASK": -0.029, "LAK": -0.019}, {"member": "1.56% of the S sites (5.7×10²⁰ cm⁻³)", "note": "It lowers its site's symmetry to the point group m. Another site or form lies close, and the other methods might prefer it. In r²SCAN, TASK and LAK it has a moment. In r²SCAN, TASK and LAK other states lie between the host's edges, so the cell's own gap is narrower.", "r²SCAN": -0.02, "TASK": -0.031, "LAK": -0.018}, {"member": "2.08% of the S sites (7.7×10²⁰ cm⁻³)", "note": "Another site or form lies close, and the other methods might prefer it. In TASK and LAK it has a moment. In TASK and LAK its carriers are neither clearly free nor clearly bound. In TASK a band edge isn't well defined.", "r²SCAN": -0.052, "LAK": -0.042}, {"member": "6.25% of the S sites (2.3×10²¹ cm⁻³)", "note": "Another site or form lies close, and the other methods might prefer it. In TASK its carriers are neither clearly free nor clearly bound. In LAK its free carriers couldn't be counted reliably. In TASK and LAK a band edge isn't well defined.", "HSE06": -0.238, "r²SCAN": -0.147}], "agreement": {"margin": 0.01, "all methods": {"on_each_member's_sign": {"agree": 4, "disagree": 0}, "on_each_pair's_order": {"agree": 2, "disagree": 0, "too_close_to_tell": 1}}, "LAK against r²SCAN": {"on_each_member's_sign": {"agree": 3, "disagree": 0}, "on_each_pair's_order": {"agree": 2, "disagree": 0, "too_close_to_tell": 1}, "mean_difference": 0.00533, "mean_absolute_difference_as_percent_of_the_mean_size": 16.8, "mean_absolute_difference_in_changes_between_members_as_percent_of_their_mean_size": 25.0}, "TASK against r²SCAN": {"on_each_member's_sign": {"agree": 2, "disagree": 0}, "on_each_pair's_order": {"agree": 0, "disagree": 0, "too_close_to_tell": 1}, "mean_difference": -0.0085, "mean_absolute_difference_as_percent_of_the_mean_size": 39.5, "mean_absolute_difference_in_changes_between_members_as_percent_of_their_mean_size": null}}}, {"quantity": "the change in the gap once the lattice is free, in eV", "methods_and_checks": ["Plane-wave PAW calculations in VASP 6.6.1 (our patched build) of ordered supercells with the undoped lattice, on r²SCAN's structures (with rVV10 in a layered host), with no spin–orbit coupling. Our own script unfolds their bands onto the host's. None of these functionals has the carriers' dynamical screening, which narrows a real doped crystal's gap, and only the hybrid has part of their exchange. The gap's narrowing by carriers missed our check: for Si in β-Ga₂O₃ and Zn in GaAs, HSE06 gave only about 12% of that inferred from measurements, and the meta-GGAs about 5%. For 11 isovalent dopants in tetrahedral hosts and In₂O₃, HSE06's change of gap, with the lattice free, always had the measured sign, and a median error of 0.02 eV, or 18% (15 to 34% in the meta-GGAs). It missed our check on the differences between one host's dopants. The array's shape matters. For 147 dopants in two shapes of cell, scaled to one concentration, r²SCAN's change of gap differed by a median of 0.012 eV (28% of it), and for one in ten by over 0.04 eV, or more than its own size. The edges are the host's own, at Γ and at 0.53 of the way from Γ to K, and each is the mean of any states that the dopant splits, at one k-point of the cell. Its own states, a split-off one or another valley may lie further into the gap. To that is added the undoped host's change of gap, in r²SCAN+rVV10, under the strain that would free the doped cell."], "members": [{"member": "1% of the S sites (3.7×10²⁰ cm⁻³)", "note": "It lowers its site's symmetry to the point group m. Another site or form lies close, and the other methods might prefer it. In r²SCAN, TASK and LAK it has a moment. In r²SCAN, TASK and LAK other states lie between the host's edges, so the cell's own gap is narrower.", "r²SCAN": -0.02, "TASK": -0.025, "LAK": -0.015}, {"member": "1.56% of the S sites (5.7×10²⁰ cm⁻³)", "note": "It lowers its site's symmetry to the point group m. Another site or form lies close, and the other methods might prefer it. In r²SCAN, TASK and LAK it has a moment. In r²SCAN, TASK and LAK other states lie between the host's edges, so the cell's own gap is narrower.", "r²SCAN": -0.015, "TASK": -0.026, "LAK": -0.013}, {"member": "2.08% of the S sites (7.7×10²⁰ cm⁻³)", "note": "Another site or form lies close, and the other methods might prefer it. In TASK and LAK it has a moment. In TASK and LAK its carriers are neither clearly free nor clearly bound. In TASK a band edge isn't well defined.", "r²SCAN": -0.055, "LAK": -0.045}, {"member": "6.25% of the S sites (2.3×10²¹ cm⁻³)", "note": "Another site or form lies close, and the other methods might prefer it. In TASK its carriers are neither clearly free nor clearly bound. In LAK its free carriers couldn't be counted reliably. In TASK and LAK a band edge isn't well defined.", "HSE06": -0.236, "r²SCAN": -0.145}], "agreement": {"margin": 0.01, "all methods": {"on_each_member's_sign": {"agree": 4, "disagree": 0}, "on_each_pair's_order": {"agree": 2, "disagree": 0, "too_close_to_tell": 1}}, "LAK against r²SCAN": {"on_each_member's_sign": {"agree": 3, "disagree": 0}, "on_each_pair's_order": {"agree": 2, "disagree": 0, "too_close_to_tell": 1}, "mean_difference": 0.00567, "mean_absolute_difference_as_percent_of_the_mean_size": 18.9, "mean_absolute_difference_in_changes_between_members_as_percent_of_their_mean_size": 20.0}, "TASK against r²SCAN": {"on_each_member's_sign": {"agree": 2, "disagree": 0}, "on_each_pair's_order": {"agree": 0, "disagree": 0, "too_close_to_tell": 1}, "mean_difference": -0.008, "mean_absolute_difference_as_percent_of_the_mean_size": 45.7, "mean_absolute_difference_in_changes_between_members_as_percent_of_their_mean_size": null}}}, {"quantity": "the lattice's mean linear strain over the dopants' density, in Å³", "methods_and_checks": [{"for": ["1% of the S sites (3.7×10²⁰ cm⁻³)", "1.56% of the S sites (5.7×10²⁰ cm⁻³)"], "about": "r²SCAN+rVV10 in VASP 6.6.1 (our patched build): the stress of an ordered supercell, relaxed at the undoped lattice, over the host's stiffness. Against measured lattices, for 17 dopants in Si, Ge, diamond, GaAs, GaSb and two oxides, the median error in the strain over the dopants' density was 0.25 Å³, or 9%, with every sign right, which passed our check. In those oxides, Nb's in SrTiO₃ was 1% too large, and Sn's in In₂O₃ 37% too small. It has no layered host."}, {"for": ["2.08% of the S sites (7.7×10²⁰ cm⁻³)", "6.25% of the S sites (2.3×10²¹ cm⁻³)"], "about": "r²SCAN+rVV10 in VASP 6.6.1 (our patched build): the stress of an ordered supercell, relaxed at the undoped lattice, over the host's stiffness. Against measured lattices, for 17 dopants in Si, Ge, diamond, GaAs, GaSb and two oxides, the median error in the strain over the dopants' density was 0.25 Å³, or 9%, with every sign right, which passed our check. In those oxides, Nb's in SrTiO₃ was 1% too large, and Sn's in In₂O₃ 37% too small. It has no layered host. "}], "members": [{"member": "1% of the S sites (3.7×10²⁰ cm⁻³)", "note": "It lowers its site's symmetry to the point group m. Another site or form lies close, and the other methods might prefer it. In r²SCAN, TASK and LAK it has a moment. In r²SCAN, TASK and LAK other states lie between the host's edges, so the cell's own gap is narrower.", "r²SCAN+rVV10": 0.9}, {"member": "1.56% of the S sites (5.7×10²⁰ cm⁻³)", "note": "It lowers its site's symmetry to the point group m. Another site or form lies close, and the other methods might prefer it. In r²SCAN, TASK and LAK it has a moment. In r²SCAN, TASK and LAK other states lie between the host's edges, so the cell's own gap is narrower.", "r²SCAN+rVV10": 0.91}, {"member": "2.08% of the S sites (7.7×10²⁰ cm⁻³)", "note": "Another site or form lies close, and the other methods might prefer it. In TASK and LAK it has a moment. In TASK and LAK its carriers are neither clearly free nor clearly bound. In TASK a band edge isn't well defined.", "r²SCAN+rVV10": -0.69}, {"member": "6.25% of the S sites (2.3×10²¹ cm⁻³)", "note": "Another site or form lies close, and the other methods might prefer it. In TASK its carriers are neither clearly free nor clearly bound. In LAK its free carriers couldn't be counted reliably. In TASK and LAK a band edge isn't well defined.", "r²SCAN+rVV10": -0.1}]}, {"quantity": "the strain across c over the dopants' density, in Å³", "methods_and_checks": [{"for": ["1% of the S sites (3.7×10²⁰ cm⁻³)", "1.56% of the S sites (5.7×10²⁰ cm⁻³)"], "about": "r²SCAN+rVV10 in VASP 6.6.1 (our patched build): the stress of an ordered supercell, relaxed at the undoped lattice, over the host's stiffness. Against measured lattices, for 17 dopants in Si, Ge, diamond, GaAs, GaSb and two oxides, the median error in the strain over the dopants' density was 0.25 Å³, or 9%, with every sign right, which passed our check. In those oxides, Nb's in SrTiO₃ was 1% too large, and Sn's in In₂O₃ 37% too small. It has no layered host."}, {"for": ["2.08% of the S sites (7.7×10²⁰ cm⁻³)", "6.25% of the S sites (2.3×10²¹ cm⁻³)"], "about": "r²SCAN+rVV10 in VASP 6.6.1 (our patched build): the stress of an ordered supercell, relaxed at the undoped lattice, over the host's stiffness. Against measured lattices, for 17 dopants in Si, Ge, diamond, GaAs, GaSb and two oxides, the median error in the strain over the dopants' density was 0.25 Å³, or 9%, with every sign right, which passed our check. In those oxides, Nb's in SrTiO₃ was 1% too large, and Sn's in In₂O₃ 37% too small. It has no layered host. "}], "members": [{"member": "1% of the S sites (3.7×10²⁰ cm⁻³)", "note": "It lowers its site's symmetry to the point group m. Another site or form lies close, and the other methods might prefer it. In r²SCAN, TASK and LAK it has a moment. In r²SCAN, TASK and LAK other states lie between the host's edges, so the cell's own gap is narrower.", "r²SCAN+rVV10": 0.39}, {"member": "1.56% of the S sites (5.7×10²⁰ cm⁻³)", "note": "It lowers its site's symmetry to the point group m. Another site or form lies close, and the other methods might prefer it. In r²SCAN, TASK and LAK it has a moment. In r²SCAN, TASK and LAK other states lie between the host's edges, so the cell's own gap is narrower.", "r²SCAN+rVV10": 0.39}, {"member": "2.08% of the S sites (7.7×10²⁰ cm⁻³)", "note": "Another site or form lies close, and the other methods might prefer it. In TASK and LAK it has a moment. In TASK and LAK its carriers are neither clearly free nor clearly bound. In TASK a band edge isn't well defined.", "r²SCAN+rVV10": -0.55}, {"member": "6.25% of the S sites (2.3×10²¹ cm⁻³)", "note": "Another site or form lies close, and the other methods might prefer it. In TASK its carriers are neither clearly free nor clearly bound. In LAK its free carriers couldn't be counted reliably. In TASK and LAK a band edge isn't well defined.", "r²SCAN+rVV10": -0.21}]}, {"quantity": "the strain along c over the dopants' density, in Å³", "methods_and_checks": [{"for": ["1% of the S sites (3.7×10²⁰ cm⁻³)", "1.56% of the S sites (5.7×10²⁰ cm⁻³)"], "about": "r²SCAN+rVV10 in VASP 6.6.1 (our patched build): the stress of an ordered supercell, relaxed at the undoped lattice, over the host's stiffness. Against measured lattices, for 17 dopants in Si, Ge, diamond, GaAs, GaSb and two oxides, the median error in the strain over the dopants' density was 0.25 Å³, or 9%, with every sign right, which passed our check. In those oxides, Nb's in SrTiO₃ was 1% too large, and Sn's in In₂O₃ 37% too small. It has no layered host."}, {"for": ["2.08% of the S sites (7.7×10²⁰ cm⁻³)", "6.25% of the S sites (2.3×10²¹ cm⁻³)"], "about": "r²SCAN+rVV10 in VASP 6.6.1 (our patched build): the stress of an ordered supercell, relaxed at the undoped lattice, over the host's stiffness. Against measured lattices, for 17 dopants in Si, Ge, diamond, GaAs, GaSb and two oxides, the median error in the strain over the dopants' density was 0.25 Å³, or 9%, with every sign right, which passed our check. In those oxides, Nb's in SrTiO₃ was 1% too large, and Sn's in In₂O₃ 37% too small. It has no layered host. "}], "members": [{"member": "1% of the S sites (3.7×10²⁰ cm⁻³)", "note": "It lowers its site's symmetry to the point group m. Another site or form lies close, and the other methods might prefer it. In r²SCAN, TASK and LAK it has a moment. In r²SCAN, TASK and LAK other states lie between the host's edges, so the cell's own gap is narrower.", "r²SCAN+rVV10": 1.92}, {"member": "1.56% of the S sites (5.7×10²⁰ cm⁻³)", "note": "It lowers its site's symmetry to the point group m. Another site or form lies close, and the other methods might prefer it. In r²SCAN, TASK and LAK it has a moment. In r²SCAN, TASK and LAK other states lie between the host's edges, so the cell's own gap is narrower.", "r²SCAN+rVV10": 1.94}, {"member": "2.08% of the S sites (7.7×10²⁰ cm⁻³)", "note": "Another site or form lies close, and the other methods might prefer it. In TASK and LAK it has a moment. In TASK and LAK its carriers are neither clearly free nor clearly bound. In TASK a band edge isn't well defined.", "r²SCAN+rVV10": -0.95}, {"member": "6.25% of the S sites (2.3×10²¹ cm⁻³)", "note": "Another site or form lies close, and the other methods might prefer it. In TASK its carriers are neither clearly free nor clearly bound. In LAK its free carriers couldn't be counted reliably. In TASK and LAK a band edge isn't well defined.", "r²SCAN+rVV10": 0.1}]}]}